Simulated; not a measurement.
{"material": "Mg₂Er on 6H-SiC(000-1)", "family": "contacts to silicon carbide", "design": {"semiconductor": "6H-SiC", "face": "(000-1)", "contact": "Mg2Er"}, "name": "Mg₂Er on 6H-SiC(000-1)", "semiconductor": "6H-SiC", "semiconductor_face": "(000-1)", "contact": "Mg2Er", "contact_structure": "relaxed from COD 1524755", "contact_space_group": "P6_3/mmc", "spin": "none, so any magnetic order is left out", "terminating_element": null, "segregated_element": null, "method": "Periodic cells of alternating semiconductor and contact, each with two interfaces and its own orientation of the contact, which takes the strain. The learned potential PET-MAD chose each cell's endings and arrangement. Our DFT code then relaxed all but the semiconductor's middle in r²SCAN (PAW, 480 eV). A barrier joins r²SCAN's Fermi level to the bulk's HSE06 band edges through the electrostatic potential in that middle, with spin–orbit coupling in the valence edge. It is the named face's, and the interface energy is the mean of that face's and the opposite one's. The interface energy is against the bulk semiconductor and the strained contact, whose strain energy is the learned potential's, at the chemical potentials given, which are in the middle of any range that is left free, and against the pure element for any added atoms. That with no reservoir has each cell at the potentials that favour it least, of those that the two crystals allow. A relaxation has settled once its forces are under 0.12 eV/Å and the next step promises under 0.03 eV, or once they are under 0.35 eV/Å and two steps have gained under 0.03 eV.", "check_against_measurements": {"summary": "This method failed its comparison with measurements on such contacts. Against 8 published barriers of cleanly laid or reacted contacts on bare 6H-SiC, it was 0.39 eV off (root mean square), and 0.18 eV too high on average. Seven more, on oxygen-covered 3C-SiC, were 0.71 eV too low. Over all 15, the difference between two contacts was 0.51 eV off, which is worse than the 0.41 eV of predicting none, and had the right sign in only 12 of 23 pairs that differ by 0.2 eV or more. Most compounds, and interface energies, are unchecked. The calculated gaps are 0.11 to 0.14 eV under the measured ones in Hara's thesis (Kyoto University). So these values are this method's, and aren't known to be a real contact's.", "properties": {}}, "known_limit": "Where our DFT code holds a lanthanide's 4f shell in the core, it uses pslibrary's PAW files with an added f projector. That projector was set by agreement with VASP, so a repeat in VASP isn't wholly independent.", "notes": ["with one cell, the barrier is that of the arrangement found, and another search could give a different one", "on this polar face the barrier is rough, as the potential's slope in the semiconductor's middle is followed in a straight line to the face", "the 4f electrons of Er are held in the core, as for a trivalent atom", "every interface is clean and at 0 K; the search lets the outer 3 to 4 Å of each crystal mix, which for a reactive metal can take up most or all of the contact, as that may be only 11 Å thick", "the search is short and can miss the lowest arrangement, and the barriers have no image lowering or band bending", "the k-mesh is shifted to leave out the zone's centre, so states at a band's very edge aren't sampled; a negative barrier means that the Fermi level lies in the band, and its size is rough", "VASP supplied the band edges' small steps from the k-mesh to the true extrema, and the spin–orbit shift", "the learned potential was given Y in place of Er", "the search could add or remove outer atoms, so the element that meets the contact needn't be the one that usually ends this face"], "electron_barrier_eV": 1.3, "hole_barrier_eV": 1.61, "hse06_band_gap_eV": 2.91, "interface_energy_J_per_m2": 1.01, "interface_energy_with_no_reservoir_J_per_m2": 1.23, "values_are": "means over the cells", "cells_without_a_result": 0, "barrier_standard_error_eV": 0.27, "barrier_standard_error_is": "from the 0.27 eV by which such a contact's cells usually scatter", "chemical_potentials_against_the_elements_eV": {"Si": -0.36, "C": -0.36, "Mg": -0.06, "Er": -0.13}, "cells": [{"contact_face": "(0001)", "contact_strains_percent": [2.5, 2.5], "area_angstrom2": 32.8, "formula": "C32Er6Mg9Si34", "electron_barrier_eV": 1.3, "hole_barrier_eV": 1.61, "interface_energy_J_per_m2": 1.01, "rough_electron_barrier_at_the_opposite_face_eV": 1.84, "k_mesh": [6, 6, 1], "largest_force_eV_per_angstrom": 0.048, "relaxation_settled": true, "thickest_mixed_layer_angstrom": 0.0, "contact_atoms": 15, "contact_atoms_over_3.6_angstrom_from_the_semiconductors": 9, "structure_from_the_learned_potential": {"lattice_angstrom": [[6.153, 0.0, 0.0], [3.077, 5.329, 0.0], [3.078, 1.764, 33.646]], "species": ["Mg", "Mg", "Mg", "Er", "Mg", "Er", "Si", "Si", "Si", "C", "C", "C", "C", "Si", "Si", "Si", "Si", "C", "C", "C", "C", "Si", "Si", "Si", "Si", "C", "C", "C", "C", "Si", "Si", "Si", "Si", "C", "C", "C", "C", "Si", "Si", "Si", "Si", "C", "C", "C", "C", "Si", "Si", "Si", "Si", "C", "C", "C", "C", "Si", "Si", "Si", "Si", "C", "C", "C", "C", "Si", "Si", "Si", "Si", "C", "C", "C", "C", "Si", "Si", "Si", "Er", "Mg", "Er", "Mg", "Mg", "Mg", "Er", "Mg", "Er"], "cartesian_positions_angstrom": [[4.617, 0.835, -14.874], [3.027, 3.59, -14.873], [6.206, 3.588, -14.87], [1.539, 0.888, -12.839], [4.61, 2.667, -12.53], [7.692, 4.443, -11.219], [3.106, 1.798, -10.286], [6.122, 1.795, -10.289], [4.615, 4.408, -10.286], [1.538, 0.891, -9.79], [6.135, 3.543, -9.741], [3.095, 3.546, -9.739], [4.613, 0.914, -9.742], [6.159, 3.557, -7.892], [4.615, 0.886, -7.892], [3.074, 3.557, -7.89], [1.539, 0.89, -7.85], [1.539, 2.667, -7.249], [6.154, 5.33, -7.249], [3.076, 5.331, -7.25], [4.616, 2.666, -7.23], [-0.0, 0.0, -5.355], [1.54, 2.667, -5.354], [6.156, 5.33, -5.354], [4.616, 2.666, -5.355], [4.616, 0.888, -4.716], [6.154, 3.554, -4.716], [1.538, 0.889, -4.72], [3.077, 3.554, -4.716], [4.615, 0.888, -2.831], [6.153, 3.553, -2.831], [1.538, 0.888, -2.831], [3.077, 3.553, -2.831], [3.077, 1.776, -2.204], [4.615, 4.441, -2.204], [6.153, 1.776, -2.204], [7.692, 4.441, -2.204], [3.077, 1.776, -0.317], [4.615, 4.441, -0.317], [6.153, 1.776, -0.317], [7.692, 4.441, -0.317], [0.0, 0.0, 0.307], [1.538, 2.664, 0.307], [6.153, 5.329, 0.307], [4.615, 2.664, 0.307], [0.0, 0.0, 2.2], [1.538, 2.664, 2.2], [6.153, 5.329, 2.2], [4.615, 2.664, 2.2], [3.077, 1.776, 2.831], [4.615, 4.441, 2.831], [6.153, 1.776, 2.831], [7.692, 4.441, 2.831], [3.084, 1.779, 4.715], [4.615, 4.43, 4.715], [6.145, 1.779, 4.715], [7.691, 4.439, 4.733], [4.615, 0.888, 5.362], [6.151, 3.549, 5.361], [1.538, 0.886, 5.31], [3.078, 3.549, 5.361], [1.538, 0.885, 7.168], [3.115, 3.527, 7.267], [4.614, 0.93, 7.268], [6.115, 3.527, 7.268], [0.009, 0.002, 7.826], [3.066, 0.002, 7.826], [1.538, 2.65, 7.827], [4.614, 2.661, 7.934], [0.232, 0.133, 9.683], [2.847, 0.13, 9.686], [1.542, 2.389, 9.685], [4.618, 2.66, 10.429], [7.697, 4.44, 11.473], [1.54, 0.881, 12.139], [4.618, 0.93, 13.922], [6.113, 3.524, 13.922], [3.12, 3.524, 13.923], [1.539, 0.884, 15.744], [7.697, 4.437, 16.364], [4.619, 2.659, 17.024]]}, "structure_relaxed_in_r2scan": {"lattice_angstrom": [[6.153, 0.0, 0.0], [3.077, 5.329, 0.0], [3.07, 1.765, 33.503]], "species": ["Mg", "Mg", "Mg", "Er", "Mg", "Er", "Si", "Si", "Si", "C", "C", "C", "C", "Si", "Si", "Si", "Si", "C", "C", "C", "C", "Si", "Si", "Si", "Si", "C", "C", "C", "C", "Si", "Si", "Si", "Si", "C", "C", "C", "C", "Si", "Si", "Si", "Si", "C", "C", "C", "C", "Si", "Si", "Si", "Si", "C", "C", "C", "C", "Si", "Si", "Si", "Si", "C", "C", "C", "C", "Si", "Si", "Si", "Si", "C", "C", "C", "C", "Si", "Si", "Si", "Er", "Mg", "Er", "Mg", "Mg", "Mg", "Er", "Mg", "Er"], "cartesian_positions_angstrom": [[4.628, 0.841, -14.835], [3.04, 3.591, -14.834], [6.21, 3.588, -14.833], [1.547, 0.894, -12.728], [4.626, 2.673, -12.494], [7.693, 4.443, -11.134], [3.103, 1.792, -10.325], [6.126, 1.791, -10.324], [4.613, 4.412, -10.324], [1.538, 0.889, -9.801], [6.13, 3.54, -9.735], [3.099, 3.54, -9.732], [4.614, 0.915, -9.732], [6.153, 3.553, -7.88], [4.614, 0.887, -7.879], [3.074, 3.554, -7.879], [1.537, 0.888, -7.859], [1.537, 2.663, -7.25], [6.15, 5.33, -7.251], [3.078, 5.33, -7.249], [4.614, 2.664, -7.226], [-0.0, 0.0, -5.352], [1.538, 2.664, -5.353], [6.152, 5.329, -5.354], [4.615, 2.664, -5.352], [4.614, 0.887, -4.716], [6.154, 3.553, -4.716], [1.538, 0.888, -4.717], [3.075, 3.553, -4.716], [4.615, 0.888, -2.831], [6.153, 3.553, -2.831], [1.538, 0.888, -2.831], [3.077, 3.553, -2.831], [3.077, 1.776, -2.204], [4.615, 4.441, -2.204], [6.153, 1.776, -2.204], [7.692, 4.441, -2.204], [3.077, 1.776, -0.317], [4.615, 4.441, -0.317], [6.153, 1.776, -0.317], [7.692, 4.441, -0.317], [0.0, 0.0, 0.307], [1.538, 2.664, 0.307], [6.153, 5.329, 0.307], [4.615, 2.664, 0.307], [0.0, 0.0, 2.2], [1.538, 2.664, 2.2], [6.153, 5.329, 2.2], [4.615, 2.664, 2.2], [3.077, 1.776, 2.831], [4.615, 4.441, 2.831], [6.153, 1.776, 2.831], [7.692, 4.441, 2.831], [3.085, 1.78, 4.714], [4.616, 4.432, 4.714], [6.146, 1.781, 4.714], [7.692, 4.441, 4.733], [4.616, 0.89, 5.362], [6.152, 3.551, 5.362], [1.539, 0.888, 5.306], [3.079, 3.551, 5.362], [1.539, 0.888, 7.156], [3.117, 3.529, 7.268], [4.615, 0.934, 7.268], [6.115, 3.53, 7.268], [0.015, 0.008, 7.829], [3.062, 0.009, 7.829], [1.539, 2.646, 7.829], [4.616, 2.665, 7.948], [0.229, 0.132, 9.678], [2.847, 0.128, 9.678], [1.535, 2.4, 9.678], [4.623, 2.668, 10.431], [7.682, 4.434, 11.465], [1.54, 0.887, 12.062], [4.609, 0.945, 13.861], [6.094, 3.516, 13.857], [3.125, 3.515, 13.86], [1.538, 0.884, 15.674], [7.69, 4.436, 16.263], [4.608, 2.656, 16.952]]}}], "notes_on_the_results": {"notes": ["the search could add or remove atoms at the chemical potentials given, as if from a reservoir, and the interface energy includes what that gained; had the two crystals been their only source, with pure elements left over, the same cells would give 1.23 J/m², or less if those elements reacted in turn"]}, "run_times": ["structure search with the learned potential PET-MAD (81 atoms): 707 s on 16 vCPUs (AMD EPYC).", "r²SCAN relaxation in our DFT code (81 atoms): 79 s on 16 vCPUs (AMD EPYC).", "r²SCAN single point in our DFT code (81 atoms): 219 s on 16 vCPUs (Intel Xeon)."]}